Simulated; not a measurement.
{"what": "Modifying a surface, as before an etch: NH₂ replaced by Br, on AlN(0001), with NH₂ on three in four of the top Al atoms and NH₃ on the rest", "coverage": "3 exchanges in the cell, which is 3.0 per nm², or 1/4 for each (1×1) cell of the unreconstructed face", "series": "The coverage changes, through 1, 3, 6 and 9 in the cell.", "method": "Plane-wave PAW DFT in our DFT code, with a smooth cutoff centred on 570 eV, a Γ-centred 2×2 mesh, a dipole correction, and Gaussian smearing of 0.02 eV, extrapolated to zero. Slabs and gases were relaxed in r²SCAN+rVV10. RPBE, rev-vdW-DF2 and HSE06 are single points on the r²SCAN+rVV10 structures and lattice, and of those only rev-vdW-DF2 has dispersion. The cell keeps the untreated lattice, so a modified layer can be strained. Energies have no zero-point, thermal or spin–orbit terms, and none is a barrier. Each slab's energy had a search for lower electronic states, spin-polarised ones included (a lighter one in HSE06). Each gas is the lowest of a few shapes, in each functional's own lowest spin, which needn't be the measured ground state.", "starting_surface": "Al₄₈H₃₆N₆₀, over 100.1 Å². The slab was cut from the bulk crystal, with 4 bilayers, and H on three in four of the back's N atoms, which fills its bands. The lowest 2 bilayers and those H are held. The best arrangements from annealing with the learned potential PET-MAD-S were at most 0.01 eV lower in DFT. The slab is undoped, so the field of the crystal's spontaneous polarisation isn't screened by carriers. Its lowest empty level lies at its back, which narrows its gap and can take an adsorbate's electron.", "search": "Basin hopping with short anneals, on the learned potentials PET-MAD-XS and PET-MAD-S (1.6), which have no spin, tried 5,854 structures, with the added atoms on the surface, in its bonds and beneath it. The lowest structures on like materials, at a neighbouring coverage (after a further search) and with other added elements were also tried here, first on a learned potential. The structure shown was missed by this coverage's own search, and made from the lowest on a material with other elements of the same groups. The surface's own atoms could move, but none was added or lost beyond the exchange, which fixes only the net composition. A structure didn't count if a molecule had come off (but for a hydride that hydrogen bonds hold), if two like added atoms had bonded, if one lay among the held atoms, or if it stood over 6 Å above the starting top. DFT calculated 18 of them and relaxed 13, with PET-MAD-S choosing the optimiser's steps. The lowest in this cell needn't be the real surface's form, nor one that it can reach.", "known_errors": "This surface's values haven't been checked against measurements. On elemental metals, r²SCAN+rVV10 overbound 14 measured adatoms by a mean 12% of their bonds (0.41 eV), and RPBE erred by 5%. Against nine measured enthalpies of reactions among main-group gases, the bare electronic energies were off by a mean 2% (0.16 eV) in r²SCAN+rVV10, 8% in RPBE, 5% in rev-vdW-DF2 and 2% in HSE06. Against four of tungsten's fluorides, which also lack spin–orbit coupling, r²SCAN+rVV10 overbound by a mean 7% (0.9 eV). Removal energies haven't been checked against measurements, and aren't etch rates. They can jump by several eV between coverages, with how well the hole heals. Of about 1,600 whose remaining atoms another calculation also reached, a fifth were over 10% lower with the rest in its lowest known form. RPBE's removal energies can be far below the others'. In one test each on Si, TiN and HfO₂, relaxing the slabs in RPBE at its own volume raised them by 1, 5 and 19% (up to 0.65 eV), which closed under a fifth of that difference. A second search, twice as hard and from another seed, ended over 0.05 eV a cell above or below the first in 3 of 78 plain overlayers, and in 33 of 76 rebuilt layers. Those 33 differed by a median 3% of the mean reaction energy (0.04 eV), and four by over 10%. On the same structures and one k-point, VASP differed from our DFT code by a mean 0.7% in both 173 reaction energies (0.01 eV) and 100 removal energies (0.03 eV). Lower structures can still have been missed. A rebuilt layer's shift of levels depends on the structure that its search ended in, which all the methods share. In 76 such layers a second search moved it by a mean 22% (0.24 eV) in r²SCAN+rVV10, and by up to 2 eV, with a change of sign. It moved 78 plain overlayers' shifts by a mean 4%, and seven of those by 0.05 to 0.5 eV.", "lowest_structure_in_r²SCAN+rVV10": "Back bonds broken in the cell, besides those of the atoms that were exchanged: 3. Added atoms that lie beneath a neighbour: 0. Atoms other than H, N, O, S and halogens that lie over 1.2 Å from the starting places that they best match: 1 Al (up to 5.5 Å; 1 lifted by over 1.5 Å, and at most 2.7). New bonds to the starting surface's terminal groups aren't counted, though those can take part. The starting surface had 2 NH₃ more.", "reaction_energies_eV (negative is downhill)": [{"reaction": "NH₂(surface) + HBr(g) → Br(surface) + NH₃(g)", "mean_from_the_starting_surface": {"r²SCAN+rVV10": -0.89, "RPBE": -0.97, "rev-vdW-DF2": -0.84, "HSE06": -0.95}, "methods_on_its_sign": "they agree", "mean_from_1_to_3_in_the_cell": {"r²SCAN+rVV10": -0.86, "RPBE": -1.06, "rev-vdW-DF2": -0.83, "HSE06": -0.97}}, {"reaction": "NH₂(surface) + 1/2 Br₂(g) → Br(surface) + 1/2 N₂(g) + H₂(g)", "mean_from_the_starting_surface": {"r²SCAN+rVV10": -0.41, "RPBE": -0.64, "rev-vdW-DF2": -0.44, "HSE06": -0.38}, "methods_on_its_sign": "they agree"}], "taking_off_an_atom": {"about": "The energy to take one atom of the surface into the gas, alone or with ligands from within 5 Å. PET-MAD-S ranked up to 12 unlike atoms that have enough within that reach, mostly with only their own and the nearest others, and DFT relaxed what the easiest of those left behind. That had no further search, so each value is an upper bound on its reaction's energy in this cell. A lone atom was taken from a modified site. Bonds and moves are net changes, since a like atom can drop into the hole. Only these products were tried.", "from_this_surface": [{"leaves_as": "AlBr₃(g)", "its_unpaired_electrons_in_r²SCAN+rVV10": 0, "energy_eV": {"r²SCAN+rVV10": 5.94, "RPBE": 3.4, "rev-vdW-DF2": 5.36, "HSE06": 4.97}, "methods_on_the_sign": "they agree", "bonds_cut": {"Al–N": 3, "Al–Br": 2}, "net_bonds_gained_by_the_rest": {"Al–N": 1}, "its_ligands": "It had 1 of its 3 ligands, and took 2 from other atoms.", "atoms_tried": 1, "largest_move_of_the_rest_Å": 2.75}]}, "the_modified_layer": {"about": "All in r²SCAN+rVV10, as means over each group. For the surface's own atoms, two numbers are the values before and after the modification. Bonds are judged by distance. A back bond joins two of the starting surface's atoms, other than H and terminal groups, and counts as broken once it's 25% longer or another atom has gone into it. ICOHP (more negative for a stronger covalent bond, and not a bond energy) and the bond order ICOBI come from our DFT code's own, still provisional projection, and compare only between bonds of the same elements. Bader's charges are left out where their basins are in doubt. Löwdin's depend on the projection, and show only trends.", "added_atoms": [{"atoms": "3 Br, bonded to 1 Al", "height_over_those_Å": 2.36, "Bader_charge_e": -0.8, "Löwdin_charge_e": -0.29, "Br–Al": {"length_Å": 2.364, "range_Å": [2.27, 2.43], "ICOHP_eV": -5.91, "ICOBI": 0.77}}], "lowest_and_highest_added_atom_over_the_starting_top_Å": [-0.08, 2.47], "mean_distance_to_the_nearest_like_added_atom_Å": {"Br": 4.52}, "the_surface's_atoms": [{"atoms": "2 Al, bonded to 1 Br of the added atoms", "rise_Å": -0.04, "Bader_charge_e": [2.5, 2.47], "change_of_Löwdin_charge_e": -0.1, "back_bonds_an_atom": {"before": 3.0, "kept": 3.0}, "kept_back_bonds": {"to": "N", "length_Å": [1.898, 1.87], "ICOHP_eV": [-5.56, -5.73], "ICOBI": [0.602, 0.643]}}, {"atoms": "1 lifted Al, bonded to 1 Br of the added atoms", "rise_Å": 2.74, "Bader_charge_e": [2.5, 2.48], "change_of_Löwdin_charge_e": -0.06, "back_bonds_an_atom": {"before": 3.0, "kept": 0.0, "broken": 3.0}}], "broken_back_bonds_in_the_cell": 3}, "levels_eV": {"about": "The edges are the highest filled and lowest empty levels on the mesh, from the vacuum over the top face. The whole slab's are often states of its untreated back, so the upper half's take only levels with a third or more of their weight above about the starting slab's middle, and can jump by 1 eV or more as a level crosses that share. They are a thin slab's, which may be surface states, and aren't the bulk's ionisation energy or electron affinity.", "edges": {"r²SCAN+rVV10": {"before": {"whole_slab": [-5.17, -2.33], "upper_half": [-5.17, -0.79]}, "after": {"whole_slab": [-6.41, -3.85], "upper_half": [-6.41, -2.04]}}, "HSE06": {"before": {"whole_slab": [-5.81, -2.39], "upper_half": [-5.81, -0.76]}, "after": {"whole_slab": [-7.05, -3.94], "upper_half": [-7.05, -1.92]}}}, "rise_of_the_vacuum_level_over_the_held_atoms'_potential": {"r²SCAN+rVV10": 1.52, "RPBE": 1.48, "rev-vdW-DF2": 1.46, "HSE06": 1.55}}, "other_structures": {"others_that_r²SCAN+rVV10_relaxed_to_within_0.01_to_0.2_eV_a_cell": 6, "some_with_other_sites_or_bonds (which needn't be the next lowest)": [{"r²SCAN+rVV10_energy_above_this_one_eV_a_cell": 0.56, "added_atoms": "3 Br bonded to 1 Al. Broken bonds of the surface's own: 0."}]}, "structure": {"about": "Relaxed in r²SCAN+rVV10, in Cartesian Å, and without its 81 deepest atoms.", "cell": [[10.752, 0.0, 0.0], [-5.376, 9.311, 0.0], [0.0, 0.0, 31.0]], "added": ["Br 2.69 1.71 15.98", "Br 7.03 6.33 13.46", "Br -0.74 1.39 13.43"], "others": ["Al 2.70 1.66 13.71", "H 6.66 0.32 13.55", "H -1.37 7.27 13.51", "H 7.12 3.87 13.45", "H 4.90 4.12 13.44", "H -0.95 3.81 13.42", "H 7.49 2.30 13.41", "H -1.36 5.35 13.41", "H -4.17 9.05 13.40", "H 1.11 3.53 13.34", "H 0.09 7.98 13.34", "H 2.59 5.73 13.32", "H 2.81 9.23 13.31", "H 4.59 5.66 13.26", "H 0.90 5.76 13.25", "H 5.20 2.10 13.24", "H 1.80 7.23 13.22", "H 4.63 0.53 13.15", "H -2.60 8.73 13.12", "H 2.72 3.88 13.07", "N -0.73 4.69 12.97", "N 6.94 3.01 12.95", "N 1.88 9.08 12.94", "N 1.78 6.23 12.93", "N 2.02 0.10 12.93", "N 4.29 4.75 12.93", "N 4.41 1.51 12.92", "N -0.81 7.86 12.91", "N 1.97 3.18 12.90", "Al 7.16 3.10 11.13", "Al -0.90 4.67 11.12", "Al 1.77 9.30 11.11", "Al 4.51 4.62 11.09", "Al -0.90 7.76 11.07", "Al -0.87 1.59 11.04", "Al 7.13 6.25 11.04", "Al -3.58 9.29 11.02", "Al 1.76 6.21 11.01", "Al 4.49 1.54 11.01", "Al 1.81 3.12 11.00", "H 4.17 8.65 10.76", "H 4.15 6.88 10.74", "N -1.80 6.20 10.49", "N -1.79 3.11 10.48", "N 6.28 4.65 10.48", "N 0.91 1.57 10.46", "N 6.29 1.54 10.46", "N -4.42 7.77 10.45", "N 8.93 0.09 10.44", "N 0.90 4.66 10.44", "N 0.90 7.76 10.44", "N 3.60 3.10 10.44", "N 3.60 0.00 10.43", "N 3.54 6.12 10.42"]}, "beyond_DFT": {"method": "The RPA is exact exchange and the random-phase approximation's correlation on PBEsol's orbitals, in our DFT code, as single points without spin on the r²SCAN+rVV10 structures, and rSE adds renormalised single excitations. The slabs have one shifted k-point, or 2×2 where that needed a large correction, and 10 Å or more of vacuum, and the response a cutoff of 200 eV, with our DFT code's own corrections for the mesh and that cutoff. A 2×2 mesh moved three such energies by at most 2%, and six with large corrections by 1 to 22% (about 0.02 eV at most). 400 eV moved three on Si(100) by about 1%. These values haven't been checked against measurements.", "k_mesh": "1×1", "reaction": "NH₂(surface) + HBr(g) → Br(surface) + NH₃(g)", "mean_from_the_starting_surface_eV": {"RPA": -0.92, "RPA+rSE": -0.84}}, "run_times": ["r²SCAN+rVV10 relaxation of the starting surface in our DFT code, with other functionals' single points (144 atoms): 1,039 s on 16 vCPUs (Intel Xeon).", "r²SCAN+rVV10 relaxations of a gas in our DFT code, with other functionals' single points, 6 runs (2 to 4 atoms): 29 to 321 s each on 8 vCPUs (AMD EPYC).", "r²SCAN+rVV10 relaxations with the treatment undone, in our DFT code (144 atoms): 505 s on 16 vCPUs (AMD EPYC 9755).", "HSE06 single points in our DFT code, from r²SCAN+rVV10's states (144 atoms): 499 s on 32 vCPUs (Intel Xeon).", "basin hopping on the learned potentials PET-MAD-XS and PET-MAD-S (1.6), 4 runs (138 atoms): 1,530 to 2,136 s each on 16 vCPUs (AMD EPYC, Intel Xeon).", "r²SCAN+rVV10 relaxations of a coverage's candidates in our DFT code, with other functionals' single points, 3 runs (138 atoms): 425 to 1,600 s each on 16 vCPUs (AMD EPYC, AMD EPYC 9755, Intel Xeon 6975P-C).", "relaxations with a learned potential, and not DFT, 4 runs (138 atoms): 1 s each on one shared H100.", "r²SCAN+rVV10 relaxations of the surfaces that products leave behind, in our DFT code, with other functionals' single points (134 atoms): 779 s on 16 vCPUs (Intel Xeon 6975P-C).", "HSE06 single points in our DFT code, from r²SCAN+rVV10's states (138 atoms): 60 s on one H100.", "the RPA on PBEsol's orbitals, in our DFT code, 2 runs (138 to 144 atoms): 43 to 44 s each on one H100.", "the RPA on PBEsol's orbitals, in our DFT code, 2 runs (2 to 4 atoms): 11 to 13 s each on one H200."]}